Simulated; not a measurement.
{"molecule": "RhBr2", "what": "The cross section and rate for the ionisation of rhodium dibromide by electrons, with its polarisability, in the gas", "formula": "Br2Rh", "about": "Each species is calculated as one molecule in vacuum, in its lowest form found. Molecules are chosen to fill series, and some have never been made.", "series": ["The ions of MBr2, in the gas", "The ions of RhX2, in the gas", "The ions of RhCl₂₋ₙBrₙ, in the gas", "The ions of RhBrₙ, in the gas"], "method": {"structure": "The lowest form found of the neutral, a quartet, from starts that the learned potential OrbMol-v2 proposed. It was relaxed in ωB97X-D3(BJ), in PySCF.", "cross_section": "The binary-encounter-Bethe (BEB) model of Kim and Rudd (Phys. Rev. A 50, 3954), a formula with no fitted constant, on the binding and kinetic energies of Hartree–Fock orbitals from PySCF 2.15.1. Those are in def2-TZVP. The level with the largest share (49%) of the orbital that ωB97X-D3(BJ)'s ion lacks is moved to ωB97M-V's vertical ionisation energy, as is any that lies above that, and the others keep Hartree–Fock's energies, which are often too deep. The rates depend strongly on those levels, so they're rougher than the peak. It's the total over all the ions that a collision gives, but leaves out excitation followed by autoionisation. Orbitals of like energies are listed together. Atoms beyond Ne have that basis uncontracted, and SBKJC core potentials, after Huo and Kim (Chem. Phys. Lett. 319, 576). Ionisation from those cores is left out.", "on_G₀W₀'s_levels": "The same sum, on ωB97X-D3(BJ)'s orbitals in that basis, with their binding energies from PySCF's G₀W₀ (density-fitted, by analytic continuation), and with no level moved. Each estimates a band of the photoelectron spectrum, without spin–orbit coupling, though beyond about 20 eV a real band often breaks up into satellites. Levels that DFT puts deeper than 40 eV only keep DFT's energies, and are marked so. A level's make-up is Löwdin's, in the free atoms' orbitals. Each spin has levels of its own, which only roughly stand for the ion's multiplets.", "dipole_and_polarisability": "ωB97M-V without its VV10 term, in PySCF, with all electrons in x2c-TZVPPall and diffuse functions. The polarisability is the electronic part alone, from the dipole in small static fields."}, "checks_against_measurements": ["On 1 measured peak cross section of a transition metal's compound, BEB on Hartree–Fock's levels is off by 0.30 Å² (2.0%), but that is too few to judge. BEB on G₀W₀'s levels is off by 9.7%.", "The rates, and the cross sections away from the peak, aren't checked.", "On 23 measured first photoelectron bands of transition metals' compounds (mostly closed shells), G₀W₀ is off by a mean of 0.25 eV (2.6%) and at most 0.7 eV, which passes the limit of 5% that was set beforehand. Their deeper levels aren't checked.", "On 16 measured polarisabilities (of hydrides, halides, three metallocenes and OsO4), ωB97M-V is off by a mean of 0.31 Å³ (3.6%), which passes the limit of 6% that was set beforehand, as do its trends. It had no case like this one, so this counts as unchecked."], "vertical_ionisation_energy_eV": {"ωB97M-V": 9.92, "PBE0-D3(BJ)": 9.52, "r²SCAN-D4": 9.23, "B2GP-PLYP-D3(BJ)": 9.64, "CCSD(T)": 9.71}, "Hartree–Fock_orbitals_[binding_eV,kinetic_eV,electrons]": [[11.0, 25.1, 4], [11.3, 17.0, 2], [11.7, 17.1, 2], [12.0, 20.7, 2], [12.2, 26.8, 1], [14.2, 24.4, 1], [15.4, 71.4, 2, "moved to the ionisation energy"], [17.0, 78.1, 2], [18.3, 65.6, 1], [18.3, 76.9, 2], [27.6, 14.0, 3], [28.0, 15.0, 1], [65.2, 65.8, 3], [71.5, 65.4, 3], [103.4, 43.6, 1], [108.5, 43.3, 1]], "BEB_cross_section_Å²": {"10 eV": 0.00589, "12 eV": 0.548, "15 eV": 2.75, "20 eV": 5.89, "30 eV": 9.69, "50 eV": 12.4, "70 eV": 12.7, "100 eV": 12.1, "200 eV": 9.41, "500 eV": 5.48, "1000 eV": 3.31}, "its_peak": {"eV": 66, "Å²": 12.7}, "BEB_rate_coefficient_for_Maxwellian_electrons_m³_per_s": {"kT = 2 eV": {"value": 3.9e-16, "with_the_methods'_highest_and_lowest_ionisation_energies": [3.9e-16, 4.3e-16]}, "kT = 3 eV": {"value": 3.3e-15, "with_the_methods'_highest_and_lowest_ionisation_energies": [3.3e-15, 3.5e-15]}, "kT = 5 eV": {"value": 2.1e-14, "with_the_methods'_highest_and_lowest_ionisation_energies": [2.1e-14, 2.1e-14]}, "kT = 10 eV": {"value": 1e-13, "with_the_methods'_highest_and_lowest_ionisation_energies": [1e-13, 1e-13]}}, "on_G₀W₀'s_levels": {"G₀W₀_levels_[binding_eV,kinetic_eV,electrons,make-up]": [[10.1, 57.9, 2, "70% Rh 4d, 30% Br 4p"], [10.3, 34.5, 2, "83% Br 4p"], [10.6, 17.3, 2, "99% Br 4p"], [10.7, 40.1, 1, "44% Br 4p, 32% Rh 4d"], [11.3, 17.7, 2, "99% Br 4p"], [11.3, 21.1, 1, "98% Br 4p"], [11.6, 42.7, 2, "53% Rh 4d, 46% Br 4p"], [11.7, 21.0, 1, "98% Br 4p"], [11.9, 75.9, 2, "99% Rh 4d"], [13.5, 29.4, 1, "67% Br 4p, 24% Rh 4d"], [13.6, 63.1, 2, "83% Rh 4d"], [14.7, 49.8, 1, "57% Rh 4d, 37% Br 4p"], [23.9, 14.4, 3, "95% Br 4s"], [24.3, 14.6, 1, "86% Br 4s"], [57.7, 65.7, 3, "100% Rh 4p", "DFT's"], [59.5, 65.6, 2, "100% Rh 4p", "DFT's"], [61.3, 65.8, 1, "99% Rh 4p", "DFT's"], [91.3, 44.0, 1, "99% Rh 4s", "DFT's"], [93.4, 44.0, 1, "99% Rh 4s", "DFT's"]], "BEB_cross_section_Å²": {"12 eV": 0.843, "15 eV": 3.31, "20 eV": 6.83, "30 eV": 11.0, "50 eV": 13.9, "70 eV": 14.2, "100 eV": 13.6, "200 eV": 10.5, "500 eV": 6.12, "1000 eV": 3.7}, "its_peak": {"eV": 66, "Å²": 14.2}, "BEB_rate_coefficient_for_Maxwellian_electrons_m³_per_s": {"kT = 2 eV": 4.9e-16, "kT = 3 eV": 4e-15, "kT = 5 eV": 2.4e-14, "kT = 10 eV": 1.1e-13}, "agreement": "Its first level, at 10.09 eV, is 2% above ωB97M-V's vertical ionisation energy. Its peak is 12% above that on Hartree–Fock's levels, and its rate at kT = 3 eV is 21% above theirs."}, "in_ωB97M-V": {"dipole_moment_D": 0.0, "mean_polarisability_Å³": 13.1}, "atoms_in_ωB97X-D3(BJ)_Å": "Rh 0.000 0.000 0.000; Br 2.197 -0.166 0.788; Br -2.197 0.166 -0.788", "run_times": ["ωB97X-D3(BJ) relaxations of a neutral species, with its vibrations, and its single points in four functionals and with spin–orbit coupling, and its ions at that structure, its Hartree–Fock orbitals and its dipole in small fields, in PySCF (3 atoms): 802 s on 4 vCPUs (AMD EPYC).", "ωB97X-D3(BJ) single points of a neutral and its cation, with the neutral's Hartree–Fock orbitals and G0W0 levels, in PySCF (3 atoms): 62 s on 4 vCPUs (AMD EPYC)."]}